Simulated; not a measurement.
{"formula": "MnGe4Se5", "space_group": "I4", "property": "phonon spectrum", "method": {"name": "harmonic phonons by finite displacements in r²SCAN", "program": "Our DFT code for the forces and phonopy 4.13 for the interpolation, with our own scripts for the force constants and sums", "known_error": "In our tests of r²SCAN, 11 of 136 crystals with a measured structure had an imaginary mode, and in 7 crystals whose lowest mode was at 20i to 73i cm⁻¹, VASP's lay within 9 cm⁻¹ of it."}, "notes": ["The force constants are from frozen waves at 8 distinct wavevectors, on a superlattice that is at least 11 Å across.", "Its magnetic state has less symmetry than its space group, as has any distortion that comes with it, which can split modes, and where it makes two kinds of one named point, the softer is listed.", "The LO–TO splitting is from Born charges and ε∞ found by perturbation theory in our DFT code with PBEsol+U, on the crystal as relaxed in PBEsol+U, with a U of 3.9 eV on Mn, so the longitudinal modes and the highest frequency are less sure than the rest.", "The optical frequencies at Γ are without the shift of the longitudinal modes.", "The zone's boundary is listed only where a wave doubles the cell.", "The dispersion's lines are in the reciprocal axes of the conventional cell, and run from Γ up to the wave that doubles the primitive cell. A point with * is interpolated, which is least sure for the lowest branches, and can make a real mode imaginary. At ζ = 0 the longitudinal modes have their shift for that direction. A mode with * that lies below the lowest calculated one may be the interpolation's own error. The moments make some equivalent directions unlike. Each line is only one of those, and its indices don't say which.", "A negative frequency is an imaginary one.", "Wavevectors q are in the reciprocal axes of the conventional cell. After ≡ comes the shortest equivalent one.", "The remaining notes are on the crystal's structure and ground state.", "r²SCAN can choose the wrong magnetic order, or give one to a crystal that really has none."], "caution": "Some of these results are doubtful; see the notes after them.", "structure": {"cell": {"a": 8.882, "c": 5.713}, "sites": [["Mn", "2a", 0, 0, 0], ["Ge", "8c", 0.1099, 0.2924, 0.4809], ["Se", "2a", 0, 0, 0.5217], ["Se", "8c", 0.1002, 0.2871, 0.0315]], "relaxed_in": "r²SCAN", "starting_structure": "a calculated one from the Alexandria database"}, "values": {"has_imaginary_modes": true, "most_imaginary_frequency_cm-1": -19, "most_imaginary_at": "q = (0, 0, 1) ≡ (1, 0, 0)", "highest_frequency_cm-1": 210, "optical_frequencies_at_gamma_cm-1": [15, 16, 55, 72, 75, 79, 86, 87, 91, 91, 96, 100, 113, 113, 114, 120, 124, 130, 133, 134, 142, 152, 157, 157, 161, 170, 170], "highest_longitudinal_frequency_at_gamma_cm-1": 210, "frequencies_at_zone_boundary_cm-1": {"q = (0, 0, 1) ≡ (1, 0, 0)": [-19, -18, 57, 57, 57, 64, 66, 71, 71, 76, 88, 92, 92, 93, 96, 106, 106, 107, 120, 126, 140, 140, 150, 150, 151, 155, 163, 169, 170, 173], "q = (1/2, 0, 1/2)": [8, 41, 51, 59, 71, 76, 76, 81, 84, 85, 90, 94, 100, 103, 105, 109, 117, 122, 130, 134, 135, 142, 151, 156, 163, 166, 193, 199, 204, 206], "q = (1/2, 1/2, 0)": [20, 45, 49, 54, 60, 63, 71, 72, 75, 87, 87, 92, 92, 97, 101, 103, 105, 113, 120, 126, 131, 141, 142, 147, 150, 153, 163, 173, 177, 190]}, "dispersion_cm-1": {"(ζ, 0, 0)": {"ζ = 0": [0, 0, 0, 15, 55, 72, 75, 76, 79, 87, 89, 91, 95, 100, 107, 113, 114, 120, 124, 124, 130, 133, 142, 152, 157, 157, 161, 167, 170, 182], "ζ = 1/2*": [-7, 33, 36, 50, 59, 60, 67, 73, 75, 84, 86, 89, 91, 95, 99, 104, 111, 116, 124, 129, 132, 137, 143, 147, 150, 155, 160, 168, 178, 193], "ζ = 1": [-19, -18, 57, 57, 57, 64, 66, 71, 71, 76, 88, 92, 92, 93, 96, 106, 106, 107, 120, 126, 140, 140, 150, 150, 151, 155, 163, 169, 170, 173]}, "(ζ, ζ, 0)": {"ζ = 0": [0, 0, 0, 15, 55, 72, 75, 76, 79, 87, 89, 91, 95, 100, 107, 113, 114, 120, 124, 124, 130, 133, 142, 152, 157, 157, 161, 167, 170, 182], "ζ = 1/24*": [-3, 7, 9, 18, 55, 72, 75, 76, 79, 87, 89, 91, 95, 100, 108, 112, 113, 119, 122, 125, 131, 134, 142, 152, 156, 157, 161, 167, 170, 182], "ζ = 1/4*": [16, 25, 44, 51, 59, 66, 68, 75, 77, 86, 88, 90, 91, 94, 104, 105, 110, 112, 119, 121, 137, 140, 143, 151, 152, 155, 159, 172, 177, 186], "ζ = 1/2": [20, 45, 49, 54, 60, 63, 71, 72, 75, 87, 87, 92, 92, 97, 101, 103, 105, 113, 120, 126, 131, 141, 142, 147, 150, 153, 163, 173, 177, 190]}, "(0, 0, ζ)": {"ζ = 0": [0, 0, 0, 15, 16, 55, 72, 75, 80, 86, 87, 91, 91, 97, 100, 113, 113, 117, 120, 124, 130, 133, 134, 144, 157, 157, 161, 170, 170, 210], "ζ = 1/2*": [20, 22, 52, 54, 64, 72, 78, 78, 83, 84, 95, 97, 103, 105, 110, 112, 113, 118, 120, 135, 141, 142, 152, 158, 163, 168, 198, 198, 200, 201], "ζ = 5/6*": [-22, -13, 55, 60, 61, 63, 63, 75, 76, 78, 86, 95, 96, 97, 102, 103, 110, 112, 118, 129, 134, 142, 153, 155, 156, 160, 171, 175, 177, 181], "ζ = 1": [-19, -18, 57, 57, 57, 64, 66, 71, 71, 76, 88, 92, 92, 93, 96, 106, 106, 107, 120, 126, 140, 140, 150, 150, 151, 155, 163, 169, 170, 173]}}, "density_of_states": {"bin_width_cm-1": 20, "percent_of_modes": [1, 4, 9, 14, 17, 15, 11, 13, 7, 6, 3], "percent_imaginary": 0.3}, "mean_frequency_cm-1": null, "zero_point_energy_meV_per_atom": null, "vibrational_entropy_J_per_K_mol_atoms": null, "isochoric_heat_capacity_J_per_K_mol_atoms": null}, "ground_state": {"method": "r²SCAN", "program": "our DFT code", "energy_above_hull_meV_per_atom": 87, "magnetic_order": "antiferromagnetic"}, "notes_on_the_results": {"notes": ["There are imaginary modes at 1 of the 8 wavevectors that were calculated. The lowest calculated mode is 19i cm⁻¹ at the zone-boundary point q = (0, 0, 1) ≡ (1, 0, 0). It has 75% of its kinetic energy on Ge and 24% on Se, and moves the atoms mostly perpendicular to c. Ge moves furthest. So the crystal would probably distort at 0 K, unless zero-point motion prevents it. Heat can make such a structure stable, which harmonic phonons can't show.", "The sums over the modes don't count as values, since they need every mode to be real. With every imaginary mode, which is 0.3% of all, taken as a real one of the same size, the sums over the zone give a mean frequency of 111 cm⁻¹, a zero-point energy of 20.6 meV per atom, and at 298 K an entropy of 43.7 and a heat capacity of 24.3 J/(K·mol of atoms).", "The forces are those of its calculated antiferromagnetic order at 0 K.", "The remaining notes are on the crystal's structure and ground state.", "Without a U, the gap in r²SCAN of a compound with moments on an open d shell can be several times too narrow."]}, "run_times": {"this_property": ["Our DFT code, r²SCAN single point, 280 runs (spin-polarised): from 45 s (20 atoms, 144 k-points) to 2.9 min (40 atoms, 72 k-points) on 16 vCPUs (AMD EPYC), summing to 8.2 h.", "Our DFT code, PBEsol+U single point, 3 runs (20 atoms, spin-polarised): from 18 s (18 k-points, light settings) to 29 s (24 k-points) on 4 vCPUs (AMD EPYC), summing to 67 s.", "Our DFT code, PBEsol+U single point (20 atoms, 128 k-points, spin-polarised): 64 s on 16 vCPUs (AMD EPYC).", "Our DFT code, PBEsol+U relaxation, 3 runs (20 atoms, spin-polarised): from 58 s (60 k-points, 8 steps) to 71 s (60 k-points, 7 steps) on 16 vCPUs (AMD EPYC), summing to 3.3 min.", "Our DFT code, PBEsol+U search for the lowest filling of the orbitals (20 atoms, 8 k-points, spin-polarised, light settings): 17 s on 4 vCPUs (AMD EPYC).", "Our DFT code, PBEsol+U single point with band energies, 5 runs (20 atoms, 120 k-points, spin-polarised): from 60 s (bands at 45 k-points) to 2.3 min (bands at 185 k-points) on 16 vCPUs (AMD EPYC), summing to 8.3 min.", "Our DFT code, PBEsol+U DFPT permittivity and Born charges with their ground state (20 atoms, 120 k-points, 245-point k-mesh for the density and further k-points of its own for the field's response, spin-polarised): 27 min on 32 vCPUs (Intel Xeon).", "phonopy, phonon spectrum and thermal properties from given force constants (10 atoms): 4 s on 4 vCPUs (Intel Xeon).", "phonopy, phonon density of states from given force constants (10 atoms): 3 s on 4 vCPUs (AMD EPYC).", "phonopy, phonon dispersion from given force constants (10 atoms): 2 s on 4 vCPUs (Intel Xeon).", "Together these used 149 vCPU-hours."]}}